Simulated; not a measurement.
{"formula": "Zr2RuRh", "space_group": "P4/mmm", "property": "orbital make-up of the electronic states", "method": {"name": "r²SCAN, with Löwdin's projections of the states", "program": "our DFT code", "known_error": "In our tests on 61 crystals, our DFT code and VASP agreed within 0.05 eV on a centre and 1 point on a share nine times in ten, but another choice of orbitals often changes a share by 10 to 60% of itself, and typically moves a centre by 0.1 eV, or by 0.3 for an early metal's d and 0.7 for a metal's p."}, "notes": ["Our DFT code projects the states on free atoms' orbitals, made orthogonal by Löwdin's method, and our own script averages over energy, so counts and shares are approximate.", "A shell's centre is the mean energy of the middle 80% of its filled states, over all its element's atoms, and its marks are the means around their 10% and 90% points. Its count includes its share of the bonds, so a formally empty shell has one too.", "Energies are from the Fermi level, and states are counted down to −12 eV, or −17 for Zr 4d. A shell may have gaps between its marks, so its centre is a mean and needn't be a level. Weight in a distant band can pull a mark far out, and the centre too.", "Densities of states are of both spins, and are converged to about 5%, except beside narrow peaks and in dips. Those at the Fermi level are averaged over about 0.1 eV, so beside a steep edge they take in its tail.", "The rest of the states lies in shells that aren't named, such as most elements' outer s, or in no orbital, as between the atoms. Most metals' empty p shells aren't projected on, so their neighbours' counts and shares take in part of that weight."], "structure": {"cell": {"a": 3.282, "c": 6.489}, "sites": [["Zr", "2g", 0, 0, 0.249], ["Ru", "1c", 0.5, 0.5, 0], ["Rh", "1d", 0.5, 0.5, 0.5]], "relaxed_in": "r²SCAN", "starting_structure": "a calculated one from the Alexandria database"}, "values": {"filled_shells": {"Zr 4d": {"electrons_per_atom": 2.9, "centre_eV": -3.15, "lower_mark_eV": -4.8, "upper_mark_eV": -0.9}, "Ru 4d": {"electrons_per_atom": 7.4, "centre_eV": -3.0, "lower_mark_eV": -4.4, "upper_mark_eV": -1.8}, "Rh 4d": {"electrons_per_atom": 8.3, "centre_eV": -3.34, "lower_mark_eV": -4.6, "upper_mark_eV": -1.7}}, "states_at_the_fermi_level_per_eV_per_atom": 0.69, "mean_states_per_eV_per_atom_in_ranges_from_the_fermi_level": {"−1.5 to 0 eV": 0.39, "−0.3 to 0 eV": 0.61, "0 to 0.3 eV": 0.85, "0 to 1.5 eV": 1.22}, "shares_at_the_fermi_level_percent": {"Zr 4d": 45, "Rh 4d": 25, "Ru 4d": 20, "the rest": 11}, "states_at_the_fermi_level_per_eV_per_atom_of_its_element": {"Zr 4d": 0.61, "Ru 4d": 0.55, "Rh 4d": 0.68}}, "ground_state": {"method": "r²SCAN", "program": "our DFT code", "energy_above_hull_meV_per_atom": 41, "magnetic_order": "none"}, "notes_on_the_results": {"notes": ["Within 1.5 eV of the Fermi level the density of states, per eV and atom and averaged over about 0.1 eV, is highest (1.42) at +1.00 eV. Within 1.5 eV of the Fermi level it is lowest (0.23) at −0.55 eV."]}, "run_times": {"this_property": ["Our DFT code, r²SCAN single point with density of states (4 atoms, 726 k-points, 4,000-point k-mesh for the density of states): 26 s on 4 vCPUs (AMD EPYC)."]}}